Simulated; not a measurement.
{"step": "RuCl2(CO)3* + H* → RuCl(CO)3* + HCl*", "face": "RuAl(110)", "about": "Part of a network of reactions for the thermal atomic layer deposition of RuAl on itself. The slab was cut from the crystal at rev-vdW-DF2's lattice (a = 2.993 Å), and is 6.3 Å thick, with its lowest 50% of atoms held and Al and Ru outermost. In rev-vdW-DF2 its surface energy is 42% above that of the lowest face that was tried, (100), at chemical potentials midway between those of the film's equilibria with its two neighbouring solids. In rev-vdW-DF2's tests of this slab with Cl, CO and an adatom, a finer k-mesh than the energies' moved an energy of adsorption by up to 0.007 eV (0.4%), a wider cell (where the site was the same) by 0.01 eV (0.6%), and more held layers by 0.05 eV (2.7%), where the percentages are of those energies' mean size. The clean slab has no moment in rev-vdW-DF2, but r²SCAN+rVV10 has a magnetic state that is 1 meV an atom lower, which isn't used.", "method": "Plane-wave PAW DFT in our DFT code. rev-vdW-DF2 made the structures and vibrations, from starts that learned potentials proposed, and r²SCAN+rVV10, optB88-vdW and RPBE are single points on those structures. optB88-vdW is close kin to rev-vdW-DF2, so their agreement shows little, and RPBE has no dispersion, so it binds large fragments too weakly. A star marks what is adsorbed. Each fragment is alone in its cell on a clean face, where a film that grows is crowded and rough. Energies are electronic, with no zero-point energy unless they say so. The slab is Al32Ru32, with its lowest 32 atoms held, in a cell of 1.01 nm² by 25 Å, with a dipole correction. Its k-mesh is 2×2 shifted for structures and 3×3 for energies, which are extrapolated from a Gaussian smearing of 0.2 eV. Each energy had a search for lower electronic states. rev-vdW-DF2's also tested for a magnet, and the other methods have spin only where it found one. Wavenumbers are with the slab held still, so by the reduced mass the stretch of a bond to one of its atoms is too low, by up to about half where that atom is much the lighter. Reactants and products are each at their lowest found, and apart, from runs that aren't among those timed here. For a metal complex that any cycle doses, a whole silane, H2, O2, O3 and N2O, that is only among the forms in which it lands from the gas. Atoms count as bonded within 1.22 times the sum of their covalent radii plus 0.1 Å, and hollows of different stacking aren't told apart.", "search": "The learned potential PET-MAD began 36 scans and 80 guesses with the bonds half made, and refined the lowest, which it also tried at 24 other places. Another learned potential climbed from 32 copies of the lowest tops. DFT tried 1 of the lowest paths, and a lower one may exist. Moves between sites and conformers are taken to be faster than the step. One calculator jumped between all these structures, which is the likely cause of any warning on its trajectory's energy.", "known_errors": ["Against 15 barriers of small molecules on Ru, Rh, Ir and NiAl, derived from measurements (three are those of functionals that match molecular beams, one of them RPBE), the mean absolute error was 0.41 eV (46% of the mean size) in rev-vdW-DF2, 0.50 (55%) in r²SCAN+rVV10, 0.35 (39%) in optB88-vdW and 0.16 (18%) in RPBE. On average rev-vdW-DF2 put the 7 from the gas 0.56 eV (77%) too low, the 5 splittings on the surface 0.29 eV (31%) too low and the 3 recombinations 0.28 eV (22%) too high. In rev-vdW-DF2, 29 differences between them of over 0.2 eV (0.87 on average) were 58% off, and 86% had the right sign. So rev-vdW-DF2 missed our pass mark (0.2 eV and 25%, with differences under 50% off and 85% right in sign). RPBE met it. Trends between faces are barely tested. No measured case had a halogen, a precursor or a large ligand, or was on Mo or a silicide.", "In all 26 whole reactions that were checked against tabulated enthalpies (of metal halides, carbonyls and RuO₄), all four methods put the way from the gaseous precursor to the film too far uphill, by a mean 1.6 to 1.9 eV a molecule (47% to 57% of the mean size). Their spread doesn't show this error, and how it's shared among the steps is unknown.", "A random 162 steps were searched again on PET-MAD alone, about three times as hard and from another seed. In rev-vdW-DF2 its top was over 0.1 eV lower (about 14% of a typical barrier) in 24, and that much higher in 11. Only 10 of the lower ones were converged saddles that lead to the products, and those were at most 0.5 eV lower.", "As a test of the program alone, VASP made r²SCAN+rVV10 single points on the same structures for 1099 steps of smaller fragments without spin. Its barriers differed from our DFT code's by a mean 0.004 eV (0.6% of their mean size), and by at most 0.03."], "outcome": "The top is a saddle that was converged on DFT's forces, with a negative curvature along its mode. DFT relaxations from its two sides gave the structures before and after it. Those could stop at 0.05 eV/Å, so either may be a shelf and no true minimum. The saddle's mode hardly changes the reacting Ru–Cl or Cl–H distance, so it's mainly another motion, such as a turn, a slide or an approach to the slab.", "top_above_the_reactants_eV": {"rev-vdW-DF2": 1.53, "r²SCAN+rVV10": 1.78, "optB88-vdW": 1.48, "RPBE": 1.35, "range": "0.43 eV, 28% of their mean size (0.30 eV without RPBE)"}, "reaction_energy_eV": {"rev-vdW-DF2": 0.89, "r²SCAN+rVV10": 0.99, "optB88-vdW": 0.93, "RPBE": 0.97, "range": "0.10 eV, 11% of their mean size (0.10 eV without RPBE)", "signs": "agree"}, "rates": {"about": "By transition-state theory, at kT/h over the highest in free energy of the top and the two sides, with no tunnelling, diffusion or count of equivalent paths. Where two fragments meet, a constant is per site, and is to be multiplied by both coverages. The adsorbate's atoms vibrate harmonically on a rigid slab, with imaginary modes and those under 50 cm⁻¹ raised to that, which understates the entropy of what is loosely bound.", "°C": [200, 300, 400], "forward": {"rev-vdW-DF2_zero_point_change_to_the_top_eV": -0.03, "rev-vdW-DF2_prefactor_over_the_top_at_300_°C_per_s": "1.0e+14", "log10_rate_constant_per_s": {"rev-vdW-DF2": [-2.1, 0.8, 2.8], "r²SCAN+rVV10": [-4.8, -1.4, 0.9], "optB88-vdW": [-1.6, 1.2, 3.2], "RPBE": [-0.1, 2.4, 4.2], "range": [4.7, 3.8, 3.3], "range_without_RPBE": [3.2, 2.6, 2.3]}}, "backward": {"rev-vdW-DF2_zero_point_change_to_the_top_eV": -0.03, "rev-vdW-DF2_prefactor_over_the_top_at_300_°C_per_s": "4.1e+13", "log10_rate_constant_per_s": {"rev-vdW-DF2": [7.1, 8.2, 9.1], "r²SCAN+rVV10": [5.4, 6.9, 7.9], "optB88-vdW": [8.0, 9.0, 9.7], "RPBE": [9.8, 10.5, 11.0], "range": [4.4, 3.6, 3.1], "range_without_RPBE": [2.6, 2.1, 1.8]}}}, "in_rev-vdW-DF2": {"apart": {"RuCl2(CO)3*": "Ru to 2 Al and 2 Ru; C to 1 Al and 2 Ru (×2); O to 1 Ru (×2); Cl to 2 Ru (×2)", "H*": "H to 2 Ru", "RuCl(CO)3*": "Ru to 2 Al and 2 Ru; C to 1 Al and 2 Ru (×3); O to 1 Ru (×2); Cl to 2 Ru", "HCl*": "Cl to 1 Ru"}, "along_the_path": {"before": {"eV_against_the_top_on_the_structures_mesh": -1.42, "parting_Ru1–Cl8_Å": 2.59, "forming_Cl8–H10_Å": 2.87, "bonded": "Ru to 2 Al and 2 Ru; C to 1 Al and 2 Ru (×2); O to 1 Ru (×2); Cl to 1 Ru; Cl to 2 Ru; H to 2 Ru"}, "top": {"eV_against_the_top_on_the_structures_mesh": 0.0, "parting_Ru1–Cl8_Å": 4.15, "forming_Cl8–H10_Å": 1.34, "bonded": "Ru to 2 Al and 2 Ru; C to 1 Al and 2 Ru (×2); O to 1 Ru (×2); Cl to 1 Ru; Cl to 2 Ru"}, "after": {"eV_against_the_top_on_the_structures_mesh": -0.04, "parting_Ru1–Cl8_Å": 3.9, "forming_Cl8–H10_Å": 1.31, "bonded": "Ru to 2 Al and 2 Ru; C to 1 Al and 2 Ru (×2); O to 1 Ru (×2); Cl to 1 Ru; Cl to 2 Ru"}}, "at_the_top": {"bonds_to_the_slab_Å": {"Ru1–Al(s)": [2.6, 2.68], "Ru1–Ru(s)": [2.78, 2.88], "C4–Ru(s)": [2.1, 2.27], "C4–Al(s)": [2.35], "O5–Ru(s)": [2.24], "C6–Ru(s)": [2.02, 2.41], "C6–Al(s)": [2.41], "O7–Ru(s)": [2.2], "Cl8–Ru(s)": [2.6], "Cl9–Ru(s)": [2.45, 2.52]}, "own_bonds_Å": {"Ru1–C2": 1.91, "C2–O3": 1.15, "Ru1–C4": 2.0, "C4–O5": 1.24, "Ru1–C6": 2.0, "C6–O7": 1.25, "Ru1–Cl9": 2.64, "Cl8–H10": 1.34}, "bader_charge_e": -1.87, "bader_charges_e": {"Ru1": 0.2, "C2": 0.93, "O3": -1.09, "C4": 0.35, "O5": -1.06, "C6": 0.35, "O7": -1.08, "Cl8": -0.29, "Cl9": -0.47}, "work_function_eV": {"clean": 4.91, "with_it": 5.34}, "d_band_centre_of_the_bonded_atoms_when_clean_eV": -0.83, "largest_move_of_a_slab_atom_Å": 0.24, "wavenumbers_cm-1": "287i 40 56 56 67 90 115 121 131 138 163 173 178 205 269 279 303 312 346 359 394 408 444 458 485 578 1424 1463 1992 2218", "structure_Å": "Ru1 0.00 0.00 2.01; C2 0.40 0.22 3.86; O3 0.67 0.41 4.97; C4 -0.48 1.90 1.63; O5 -0.37 2.98 2.23; C6 1.96 -0.02 1.63; O7 2.96 0.52 2.14; Cl8 -0.25 -4.10 2.63; Cl9 -2.61 -0.33 2.12; H10 -1.01 -5.09 2.17; Al(s) -0.88 -1.42 -0.09; Al(s) 0.85 1.16 -0.16; Ru(s) -1.81 1.11 0.21; Ru(s) 1.71 -1.29 0.08; Ru(s) -0.10 3.52 0.07; Ru(s) 3.43 1.09 0.07; Ru(s) -0.03 -3.80 0.06; Ru(s) -3.49 -1.30 0.05"}}, "run_times": ["a search for a fragment's poses with the learned potential PET-MAD (73 atoms): 863 s on 16 vCPUs (AMD EPYC).", "a search for a step's saddles with the learned potential PET-MAD (74 atoms): 2,909 s on 16 vCPUs (AMD EPYC).", "rev-vdW-DF2 search for a saddle and its ends in our DFT code, with the learned potential PET-MAD choosing the steps (74 atoms): 1,602 s on 16 vCPUs (Intel Xeon).", "rev-vdW-DF2 relaxation of a slab in our DFT code (64 atoms): 22 s on 16 vCPUs (AMD EPYC).", "rev-vdW-DF2 single point on a slab in our DFT code, with a search for lower electronic states, 3 runs (64 to 74 atoms): 15 to 615 s each on 16 vCPUs (AMD EPYC, Intel Xeon).", "r²SCAN+rVV10 single point on a slab in our DFT code, with a search for lower electronic states, 2 runs (64 to 74 atoms): 191 to 202 s each on 16 vCPUs (Intel Xeon).", "optB88-vdW single point on a slab in our DFT code, with a search for lower electronic states, 2 runs (64 to 74 atoms): 29 to 65 s each on 16 vCPUs (AMD EPYC, Intel Xeon).", "RPBE single point on a slab in our DFT code, with a search for lower electronic states, 2 runs (64 to 74 atoms): 24 to 41 s each on 16 vCPUs (AMD EPYC).", "searches for saddles and their ends with a learned potential, and not DFT (74 atoms): 40 s on one shared H100.", "rev-vdW-DF2 force constants of an adsorbate by finite differences in our DFT code, 2 runs (74 atoms): 277 to 374 s each on 16 vCPUs (AMD EPYC)."]}